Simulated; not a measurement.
{"material": "amorphous Y₀.₉Hf₀.₁O₁.₅₅ on SiGe₃", "family": "amorphous insulators on silicon, germanium and other cubic channels", "design": {"channel": "SiGe3", "host": "Y", "guest": "Hf", "share": 0.1, "nitrogen": 0}, "what": "one cell of amorphous Y₀.₉Hf₀.₁O₁.₅₅", "formula": "Hf4Y36O62", "method": "Quenched from the melt with the learned potential PET-MAD, which also gave the vibrations, and relaxed with its cell in r²SCAN (our DFT code). The gap with vibrations is from one snapshot, so its difference from the gap at rest is noisy. A gap is at Γ. It passes over one filled level for every 20 anions, and up to as many empty ones that are spread over fewer than ten atoms. The optical permittivity is from r²SCAN in VASP.", "check_against_measurements": {"summary": "This method failed its check, against internal photoemission from one group on 12 channels and photoemission from seven groups on silicon. Between channels, a change in the insulator's conduction edge over the channel's valence edge was 0.68 eV off (root mean square), where 0.5 was allowed and predicting no change gives 0.70. A change of insulator was 0.69 eV off for electrons, against 0.64, and 0.87 for holes, against 0.92. Without silica, both were about twice as far off as predicting no change. Against internal photoemission, the conduction edges of insulators other than silica lay 0.5 eV too low on silicon, on average, and 0.5 eV too high on germanium. Barriers for holes were 0.7 eV too high on average, and Al₂O₃'s and HfO₂'s on silicon 0.9 to 2.3 eV too high. Nine of the alloy channels weren't compared, SiGe among them. The channel's gap, which the barrier for electrons subtracts, is unchecked, as are the density, the permittivity and the bonds.", "properties": {}}, "caveats": ["By our own rule, a cell is partly crystallised if its cations' strongest Bragg peak is over half a perfect crystal's. Glassy ones have 0.15 to 0.4 of it, and some lie between.", "The hybrid's gaps of these glasses can miss those of real films by about 2 eV either way. Silica's is 9.9 eV against a measured 8.9 (Afanas'ev and Stesmans, 2000)."], "quench_ps": 14.1, "partly_crystallised": true, "density_g_cm3": 5.394, "optical_permittivity_zz": 3.831, "gap_ev": {"r2scan": 4.049, "hse06": 5.059, "dielectric_dependent_pbe0": 5.892, "dielectric_dependent_pbe0_with_vibrations": 5.775}, "cations": {"Hf": {"anions_around": 5.75, "median_bond_angstrom": 2.095}, "Y": {"anions_around": 6.306, "median_bond_angstrom": 2.287}}, "largest_force_left_ev_angstrom": 0.048, "structure_from_learned_potential": {"lattice_angstrom": [[11.478, 0.0, 0.0], [0.0, 11.478, 0.0], [0.0, 0.0, 11.478]], "sites_fractional": [["Hf", 0.8919, 0.2129, 0.1968], ["Y", 0.1991, 0.6088, 0.8291], ["O", 0.5362, 0.0898, 0.8561], ["Y", 0.988, 0.4354, 0.6133], ["Y", 0.138, 0.1574, 0.669], ["O", 0.3596, 0.3031, 0.0062], ["O", 0.2119, 0.0867, 0.0797], ["Y", 0.4296, 0.2816, 0.1883], ["O", 0.6413, 0.7478, 0.6662], ["O", 0.1574, 0.9443, 0.6874], ["Hf", 0.364, 0.0925, 0.4499], ["O", 0.8837, 0.7546, 0.9063], ["O", 0.475, 0.9592, 0.6714], ["Y", 0.0816, 0.1634, 0.9653], ["Y", 0.1676, 0.9009, 0.0351], ["Y", 0.7156, 0.648, 0.8786], ["Y", 0.8597, 0.9548, 0.0399], ["Y", 0.6337, 0.927, 0.7931], ["O", 0.2401, 0.1145, 0.8331], ["O", 0.8927, 0.6857, 0.3964], ["Y", 0.3663, 0.3783, 0.6302], ["O", 0.5775, 0.5891, 0.0195], ["O", 0.1644, 0.3358, 0.6053], ["O", 0.171, 0.7471, 0.4234], ["O", 0.624, 0.8056, 0.9325], ["Y", 0.5501, 0.8819, 0.5083], ["O", 0.3591, 0.6287, 0.2371], ["O", 0.7124, 0.0204, 0.6405], ["Hf", 0.4875, 0.6442, 0.6657], ["O", 0.0014, 0.812, 0.0976], ["Y", 0.8316, 0.1517, 0.7331], ["Y", 0.2054, 0.5925, 0.523], ["O", 0.7757, 0.0369, 0.8797], ["Y", 0.7107, 0.3067, 0.4126], ["Y", 0.6314, 0.0326, 0.2457], ["O", 0.5372, 0.4902, 0.5682], ["O", 0.0641, 0.5386, 0.9551], ["O", 0.3542, 0.9066, 0.9719], ["O", 0.9509, 0.2883, 0.0446], ["Y", 0.8205, 0.7069, 0.569], ["Y", 0.6571, 0.1876, 0.974], ["O", 0.3716, 0.191, 0.5911], ["O", 0.0371, 0.2417, 0.2965], ["O", 0.3323, 0.925, 0.4665], ["Y", 0.921, 0.5112, 0.3259], ["O", 0.2692, 0.3848, 0.2321], ["O", 0.331, 0.573, 0.9688], ["O", 0.3241, 0.5557, 0.6866], ["O", 0.8314, 0.4419, 0.4931], ["O", 0.9624, 0.0941, 0.6092], ["Y", 0.0074, 0.8569, 0.7854], ["O", 0.5731, 0.5505, 0.7915], ["Y", 0.6886, 0.4911, 0.1408], ["Y", 0.8476, 0.0018, 0.486], ["O", 0.5894, 0.3493, 0.0563], ["O", 0.002, 0.9493, 0.3705], ["Y", 0.456, 0.7344, 0.9808], ["O", 0.1785, 0.1056, 0.4733], ["O", 0.811, 0.3685, 0.248], ["Y", 0.0333, 0.7772, 0.2851], ["O", 0.3185, 0.4503, 0.4604], ["O", 0.5401, 0.0721, 0.4399], ["O", 0.6356, 0.5837, 0.299], ["O", 0.8353, 0.5236, 0.731], ["O", 0.7606, 0.1229, 0.1135], ["O", 0.0812, 0.5916, 0.6693], ["O", 0.5479, 0.3539, 0.3228], ["Y", 0.1335, 0.0733, 0.263], ["Y", 0.3185, 0.9156, 0.7775], ["Y", 0.6747, 0.416, 0.6918], ["Y", 0.5443, 0.1479, 0.6659], ["O", 0.3162, 0.1665, 0.3037], ["O", 0.023, 0.992, 0.9167], ["O", 0.0713, 0.4782, 0.4397], ["O", 0.755, 0.2996, 0.8405], ["O", 0.163, 0.7863, 0.8709], ["O", 0.7848, 0.1385, 0.3483], ["O", 0.9875, 0.0708, 0.136], ["O", 0.2012, 0.882, 0.2249], ["O", 0.5335, 0.86, 0.3062], ["Y", 0.2311, 0.5299, 0.1333], ["Y", 0.3751, 0.1129, 0.9734], ["Hf", 0.9507, 0.6479, 0.0449], ["Y", 0.9137, 0.4009, 0.8964], ["O", 0.6994, 0.2507, 0.6003], ["O", 0.7315, 0.8446, 0.458], ["O", 0.0042, 0.2624, 0.7881], ["O", 0.8353, 0.6352, 0.179], ["O", 0.514, 0.1174, 0.1187], ["O", 0.7508, 0.8992, 0.1828], ["Y", 0.1292, 0.9166, 0.5094], ["Y", 0.7175, 0.7513, 0.2883], ["O", 0.5034, 0.3241, 0.7584], ["O", 0.8177, 0.5312, 0.9896], ["Y", 0.1844, 0.3232, 0.3932], ["Y", 0.4762, 0.5284, 0.3791], ["Y", 0.3468, 0.7966, 0.3214], ["Y", 0.4754, 0.4363, 0.929], ["O", 0.4075, 0.7446, 0.7911], ["O", 0.9399, 0.8411, 0.6058], ["O", 0.0611, 0.5987, 0.1942], ["O", 0.4388, 0.7028, 0.4993]]}, "structure_after_r2scan": {"lattice_angstrom": [[11.266, -0.044, 0.087], [-0.044, 11.7, 0.253], [0.087, 0.253, 11.466]], "sites_fractional": [["Hf", 0.8987, 0.2228, 0.1946], ["Y", 0.1993, 0.6148, 0.824], ["O", 0.5465, 0.0939, 0.8591], ["Y", 0.9927, 0.4246, 0.6118], ["Y", 0.1393, 0.1465, 0.6644], ["O", 0.3545, 0.2935, 0.0082], ["O", 0.2188, 0.0765, 0.0817], ["Y", 0.4361, 0.2866, 0.182], ["O", 0.6329, 0.7398, 0.6599], ["O", 0.1612, 0.9455, 0.6867], ["Hf", 0.3637, 0.0912, 0.4476], ["O", 0.8785, 0.7558, 0.9066], ["O", 0.4799, 0.9576, 0.6805], ["Y", 0.0942, 0.1631, 0.9662], ["Y", 0.1822, 0.8896, 0.0489], ["Y", 0.7079, 0.6442, 0.8738], ["Y", 0.869, 0.9663, 0.0521], ["Y", 0.6372, 0.9335, 0.8095], ["O", 0.2413, 0.1276, 0.8313], ["O", 0.882, 0.6793, 0.4009], ["Y", 0.3549, 0.3631, 0.6398], ["O", 0.5678, 0.5782, 0.0093], ["O", 0.1618, 0.3203, 0.5888], ["O", 0.1732, 0.7409, 0.4216], ["O", 0.6112, 0.793, 0.927], ["Y", 0.5468, 0.88, 0.5161], ["O", 0.3116, 0.7115, 0.1434], ["O", 0.7166, 0.0192, 0.6503], ["Hf", 0.4833, 0.632, 0.6612], ["O", 0.9993, 0.8134, 0.1032], ["Y", 0.8329, 0.1559, 0.7381], ["Y", 0.2134, 0.5889, 0.5247], ["O", 0.7817, 0.0395, 0.8901], ["Y", 0.7195, 0.2946, 0.4153], ["Y", 0.6361, 0.0345, 0.2528], ["O", 0.5468, 0.4885, 0.5627], ["O", 0.0637, 0.5496, 0.9635], ["O", 0.362, 0.9096, 0.9622], ["O", 0.9614, 0.2914, 0.038], ["Y", 0.8214, 0.7059, 0.5778], ["Y", 0.6609, 0.1926, 0.9788], ["O", 0.3704, 0.1829, 0.5872], ["O", 0.0477, 0.2518, 0.2898], ["O", 0.3406, 0.922, 0.4649], ["Y", 0.9204, 0.512, 0.328], ["O", 0.3109, 0.4301, 0.2401], ["O", 0.3258, 0.5567, 0.9576], ["O", 0.325, 0.5355, 0.6931], ["O", 0.8347, 0.4261, 0.4939], ["O", 0.9623, 0.082, 0.6247], ["Y", 0.0051, 0.87, 0.7937], ["O", 0.5728, 0.5402, 0.7852], ["Y", 0.6777, 0.4943, 0.1432], ["Y", 0.8493, 0.9974, 0.4961], ["O", 0.5886, 0.3493, 0.0549], ["O", 1.0, 0.9441, 0.3784], ["Y", 0.4403, 0.7199, 0.9861], ["O", 0.1781, 0.091, 0.4715], ["O", 0.8151, 0.372, 0.2466], ["Y", 0.0295, 0.7788, 0.2917], ["O", 0.3217, 0.4452, 0.4713], ["O", 0.5445, 0.0737, 0.4416], ["O", 0.5872, 0.6105, 0.2665], ["O", 0.8317, 0.5313, 0.7238], ["O", 0.7651, 0.1296, 0.1197], ["O", 0.0863, 0.5755, 0.6697], ["O", 0.5658, 0.3577, 0.315], ["Y", 0.1346, 0.0751, 0.2675], ["Y", 0.3192, 0.9045, 0.7787], ["Y", 0.6788, 0.4128, 0.6877], ["Y", 0.5448, 0.1435, 0.6665], ["O", 0.3157, 0.1846, 0.3075], ["O", 0.0322, 0.9957, 0.9248], ["O", 0.0777, 0.4816, 0.4362], ["O", 0.7585, 0.3046, 0.8431], ["O", 0.1602, 0.7879, 0.8756], ["O", 0.7954, 0.137, 0.3522], ["O", 0.9913, 0.0803, 0.1424], ["O", 0.1973, 0.8962, 0.2429], ["O", 0.5332, 0.8658, 0.3136], ["Y", 0.2208, 0.5451, 0.1203], ["Y", 0.3804, 0.1086, 0.9725], ["Hf", 0.9416, 0.6528, 0.048], ["Y", 0.9165, 0.4091, 0.8947], ["O", 0.7029, 0.246, 0.6057], ["O", 0.7313, 0.8473, 0.4607], ["O", 0.9999, 0.2765, 0.7729], ["O", 0.8204, 0.6336, 0.1828], ["O", 0.516, 0.1196, 0.1227], ["O", 0.751, 0.9011, 0.1887], ["Y", 0.134, 0.9055, 0.5108], ["Y", 0.7078, 0.7527, 0.292], ["O", 0.5016, 0.3164, 0.7565], ["O", 0.815, 0.5318, 0.9911], ["Y", 0.1923, 0.3333, 0.3866], ["Y", 0.4809, 0.5074, 0.3845], ["Y", 0.349, 0.7972, 0.3161], ["Y", 0.47, 0.4306, 0.9221], ["O", 0.3871, 0.729, 0.7796], ["O", 0.9453, 0.836, 0.6122], ["O", 0.052, 0.6025, 0.1983], ["O", 0.4222, 0.6872, 0.4945]]}, "run_times": ["r²SCAN and HSE06 on the channel's crystal in our DFT code (8 atoms): 227 s on 16 vCPUs (AMD EPYC).", "melt, quench and vibrations of the glass with PET-MAD, 6 runs (102 atoms): 1,525 to 1,653 s each on 4 vCPUs (AMD EPYC).", "r²SCAN relaxation of the glass in our DFT code, 6 runs (102 atoms): 103 to 610 s each on 16 vCPUs (AMD EPYC, Intel Xeon).", "levels of the glass in our DFT code, once with HSE06 and twice with dielectric-dependent PBE0, 6 runs (102 atoms): 237 to 523 s each on 16 vCPUs (AMD EPYC).", "melt and quench of the insulator on the channel with PET-MAD, 10 runs (224 atoms): 511 to 1,860 s each on 16 vCPUs (AMD EPYC, Intel Xeon).", "r²SCAN relaxation of the stack in our DFT code, 10 runs (224 atoms): 232 to 543 s each on 16 vCPUs (AMD EPYC, Intel Xeon)."]}